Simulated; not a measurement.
{"formula": "La3ZrP5", "space_group": "P6_3/mcm", "property": "optical response and colour of a metal", "method": {"name": "r²SCAN", "program": "dft", "known_error": "In our tests on 21 metals, its reflectance near 633 nm missed the measured one by 4 percentage points in the median, but by 19 to 28 in copper, TiN and AuAl₂, and in an earlier test by 38 in VN."}, "notes": ["The spectrum is that of independent particles, without local fields or spin–orbit coupling. The free electrons' damping isn't calculated, but taken as 0.1 eV. The transitions between bands are smeared by 0.1 eV, and their lifetimes, which would smooth peaks and dips, are left out.", "A reflectance is a flat surface's at normal incidence, and the colour is that of its mirror reflection in daylight. They and ε are means over polarisations. The film is free-standing and has that mean ε, and the sunlight is AM1.5G. The sphere is far smaller than the wavelength, and a value for a range is a mean over photon energy.", "r²SCAN misplaces the f levels of La, so the transitions from or to them are unreliable.", "The lowest plasmon is taken as the first energy at which ε₁ rises through zero with an ε₂ under 2, or under 5 if that zero is sharp. The strongest peak of energy loss can lie far higher. Over 8 eV ε₁ often grazes zero, so the plasmon can be many eV wide, and another zero could have counted. Its energy hasn't been tested against measurement."], "structure": {"cell": {"a": 8.824, "c": 6.002}, "sites": [["La", "6g", 0.3848, 0, 0.25], ["Zr", "2b", 0, 0, 0], ["P", "4d", "1/3", "2/3", 0], ["P", "6g", 0.751, 0, 0.25]], "relaxed_in": "r²SCAN", "starting_structure": "a calculated one from the Alexandria database"}, "values": {"unscreened_plasma_energy_of_free_electrons_eV": 3.34, "least_unscreened_plasma_energy_over_polarisations_eV": 1.89, "polarisation_of_plasmon_and_onset": "along c", "lowest_plasmon_eV": 15.42, "interband_onset_eV": null, "reflectance_percent": {"450 nm": 43, "550 nm": 43, "633 nm": 43, "650 nm": 43}, "permittivity_at_633_nm": {"ε1": 11, "ε2": 14}, "interband_ε2": {"0.5 eV": 33, "0.75 eV": 11, "1 eV": 4.6, "1.25 eV": 6.0, "1.5 eV": 8.5, "2 eV": 14, "3 eV": 13, "5 eV": 11}, "colour_CIELAB": {"L*": 71, "a*": 1, "b*": 0, "C*": 1}, "sunlight_absorbed_by_an_opaque_piece_percent": 56, "daylight_through_a_10_nm_film_percent": 30, "width_of_hyperbolic_range_eV": 0.15, "absorption_of_a_small_sphere_in_water_um2_per_um3": {"400 to 700 nm": 12, "700 to 1350 nm": 5.4}, "mean_interband_ε2_from_800_to_2500_nm": 10}, "ground_state": {"method": "r²SCAN", "program": "dft", "energy_above_hull_meV_per_atom": 122, "magnetic_order": "none"}, "notes_on_the_results": {"notes": ["The free electrons' plasma energy is 3.34 eV (1.9 across c and 5.1 along c). The plasmon is given for light polarised along c, where the crystal conducts best. That polarisation's ε₁ first rises through zero at 1.50 eV, but with an ε₂ of 9.8 that is too damped to count as a plasmon. The lowest zero that is sharp, or has little loss, is the plasmon at 15.42 eV.", "Up to 8 eV, the mean ε₂ of the transitions between bands has a local peak of 14 at 2.2 eV. For light polarised along c, the ε₂ of the transitions between bands is already over 1 at 0.3 eV, the lowest energy that is looked at, so no onset is given. A clear window, in which it stays under 1 just above the plasmon, is looked for only where the plasmon lies under 5 eV.", "At 633 nm, depending on the polarisation, it reflects 44% across c and 40% along c, a contrast of 5 points by the unrounded values.", "The absorption of a small sphere of it in water has no strong, clear peak between 0.5 and 5 eV, but rises to 44 μm² per μm³ by 5 eV. The sphere's plasmon needs ε₁ near −3.5 and a small ε₂.", "From 0.95 eV to 1.10 eV the crystal is hyperbolic: ε₁ is negative for one polarisation and positive for another, and in both larger in size than ε₂. The loss matters least at 0.98 eV, where ε is 6.1 + 3.5i across c and −18 + 11i along c. Its lower end is set by the positive ε₁, and just beyond it ε is 4.4 + 4.8i across c. Its upper end is set by the negative ε₁, and just beyond it ε is −10 + 10i along c."]}, "run_times": {"this_property": ["r²SCAN single point with independent-particle optics (18 atoms, 175 k-points, 268 bands, k·p interpolation between the k-points): 7.3 min on 4 vCPUs (Intel Xeon)."]}}